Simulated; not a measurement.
{"subject": "A step of wet etching: the Si–N bond of Si(OSiH₃)₂(NH₂)–NHSiH₃, attacked in water by H₃PO₄ with H₃O⁺, with 3 further water molecules", "context": "The cluster is a free molecule that stands for one site of silicon oxynitride, with no lattice to hold it. The etchant is met in hot phosphoric acid. Clusters and etchants are crossed systematically, so this needn't be a workable etch, and one step's rate isn't a film's etch rate.", "cluster_smiles": "N[Si:1](O[SiH3])(O[SiH3])[NH:2][SiH3]", "etchant_smiles": "[OH:3]P(O)(O)=O.[OH3+]", "numbered_atoms": "1 is the centre, 2 leaves it, and 3 or an atom like it attacks. Protons on N, O, S and halogens are free to move, so the names are of the starting forms.", "total_charge": 1, "method": {"search": "A learned potential (OrbMol-v2), with a correction for the solvent that we fitted to DFT, searched at random for the complexes, intermediates and saddles, with protons passing directly or by way of the other molecules. It kept only paths on which the named etchant breaks the named bond, though a water may bind the centre too, and which leave the cluster's other bonds whole. So an attack by another of the molecules, on another bond or on a capping group may be faster. Most of that search ran on a quicker network that we taught to copy the potential, which then refined the lowest. All structures are closed shells, so no path by way of radicals, or of the solid's own electrons and holes, was searched.", "structures_and_vibrations": "B3LYP-D4 in PySCF, in a C-PCM continuum of water with SMD's radii (but at least 2 Å for metals), then converged the lowest candidates, followed each saddle downhill to both its ends by relaxations in short steps, and gave the vibrations, by differences of its forces. Its basis is def2-SVP on H to F, and def2-TZVP on heavier atoms without the main groups' f functions, with diffuse functions on N, chalcogens and halogens. Every structure, vibration and energy here is from DFT or beyond. ", "energies": "Final energies are single points by PySCF, in the def2-TZVPD basis with density fitting, in SMD's continuum of water at 25 °C, with SMD18's radii for Br and I and at least 2 Å for each metal. Elements past Kr have def2's scalar-relativistic core potentials, and there is no other relativity, no spin–orbit coupling and no counterpoise correction. The second continuum is C-PCM, with 1.2 times the van der Waals radii (1.32 Å for H, and at least 2.4 Å for metals) and no surface tensions. The values in a vacuum are on the same structures. There most ions with two or more negative charges don't bind their last electrons, which only the basis holds in. CCSD(T) is a composite estimate of its basis limit in a vacuum, with ωB97M-V's solvation energy added: Hartree–Fock in quadruple zeta, MP2's correlation extrapolated from triple and quadruple zeta (both by PySCF), and Psi4's DLPNO-CCSD(T) less its local MP2 in triple zeta, with its normal cut-offs, but for a tight one on pairs and looser ones on triples. The bases are jun-cc-pV(n+d)Z for H, B to F and Al to Cl, cc-pwCVnZ for the d block, and aug-cc-pwCVnZ less its highest diffuse shell for the heavier p block, with core potentials from Cu on. The d block's outer cores and the heavier p block's d shells are correlated, and other cores are frozen. On 14 small reactions of ours, the local approximation was 0.014 eV (0.6% of their mean size) from canonical CCSD(T) on average, and at most 0.04 eV (3%), and bound every complex a little too weakly.", "charges_and_bond_orders": "Charges, Wiberg's bond orders (both in intrinsic atomic orbitals) and frontier levels are ωB97M-V's in SMD. Atoms are numbered by their lines in that point's own structure, and angles are in degrees.", "free_energies": "A free energy adds to each method's energy the zero-point and thermal terms of a rigid rotor and harmonic oscillator, with Grimme's free-rotor entropy for soft modes, at 1 mol/L. Each state is the lowest arrangement that was found for it, with no symmetry number or entropy of conformers, so values are for one bond. Changes of conformer and of hydrogen bonds, the moves of protons away from an intermediate's centre or within the reactants' and products' complexes, and a metal's uptake of water are all taken to be fast.", "barriers_and_rates": "The barrier is the largest rise in free energy along the path, from the separate reactants, their complex, or any intermediate that is reached before that rise's top. B3LYP-D4, with estimated thermal terms, judges which minima off the path are so reached. But where such a minimum seemed deep enough to raise the barrier, and its way in lay within about 30 kJ/mol of that top, ωB97M-V at 25 °C settles it for all methods. Every method's barrier is along the path that is lowest by ωB97M-V, which needn't be its own lowest. Rates are Eyring's, with no tunnelling or recrossing. The continuum is that of pure water at 25 °C at every temperature, which is a rough stand-in for a hot or concentrated bath, and its own entropy is counted in the energy. Bringing molecules together costs a gas's entropy here, so a barrier from the separate reactants probably grows too fast with temperature, by roughly 15 kJ/mol in 100 K, and these rates give no reliable activation energy."}, "known_errors": "These calculations missed their check against measurements, in every method. On 31 measured rates of molecules in water, ωB97M-V's barriers are 13 kJ/mol (17%) off on average, which is over a hundredfold in rate. It orders 49 of 53 clearly different pairs of molecules' rates rightly, but its differences are about as far off as the measured ones are large. Against 19 etch rates of Si, Ge and their compounds, each taken as one site's barrier, it's 27 kJ/mol (30%) off, and orders only 16 of 21 clear pairs rightly, so it doesn't predict selectivities. Its 22 activation energies are 30 kJ/mol (51%) too low on average. No molecule tested an oxidation, fluoride's attack on Si, or any bond of Si or Ge but Si–O, and nothing tested HfO₂, ZrO₂, a low-k film or any III–V compound but AlN. For Si–N bonds, ωB97M-V's barriers are 38 kJ/mol (40%) too low on average against six etch rates of silicon nitride, and they wrongly make it faster than silica in dilute HF. In our own tests, three new searches in place of the one, with an earlier and less thorough way of following them up, moved 102 barriers by 4 kJ/mol (6%) on average, 13 of them by over 10, and by at most 26. Converging and vibrating the structures again in a triple-zeta basis on every atom moved 21 smaller cases' barriers by 1.2 kJ/mol (1.4%) on average, and by at most 4. The forces leave out the grid's response. Adding it, on a finer grid, moved 34 structures' free energies by 0.3 kJ/mol on average (0.4% of a typical barrier), and by at most 3.", "separate_reactants": {"about": "The zero of every level is the cluster alone at 1 mol/L, and the etchant together with its waters at 1 mol/L, each in the continuum. That leaves out the coming together of H₃PO₄ and H₃O⁺ from a dilute bath, whose free energy is +10 kJ/mol by ωB97M-V at 1 mol/L, from three waters round each. The etchant's waters are arranged as in a further search, for forms with fewer hydrogen bonds, whose softer vibrations lower the free energy. ", "cluster": {"centre": "Si2", "centre's_charge": 1.84, "centre's_neighbours": [{"atoms": "Si2–N3", "group": "NH(Si), which leaves", "length_ang": 1.706, "bond_order": 0.78, "charge": -1.2, "hydrogen_bonds_accepted": 0}, {"atoms": "Si2–N1", "group": "NH₂", "length_ang": 1.695, "bond_order": 0.85, "charge": -1.05, "hydrogen_bonds_accepted": 0, "angle_from_the_leaving_atom": 111}, {"atoms": "Si2–O5", "group": "O(Si)", "length_ang": 1.646, "bond_order": 0.68, "charge": -1.02, "hydrogen_bonds_accepted": 0, "angle_from_the_leaving_atom": 103}, {"atoms": "Si2–O7", "group": "O(Si)", "length_ang": 1.642, "bond_order": 0.7, "charge": -1.02, "hydrogen_bonds_accepted": 0, "angle_from_the_leaving_atom": 114}], "highest_filled_eV": -9.885, "lowest_empty_eV": 0.832}, "etchant_with_its_waters": {"molecules": "H₄PO₄⁺ + 4 H₂O", "highest_filled_eV": -12.009, "imaginary_modes_counted_as_real_per_cm": ["22i"]}}, "mechanism": "associative: the centre takes a new group, and the bond breaks afterwards", "lowest_path_found": [{"point": "the reactants' complex", "molecules": "Si₄H₁₃N₂O₂⁺ + H₃PO₄ + 4 H₂O", "free_energy_at_25_C_kJ_per_mol": {"ωB97M-V": -6.9, "PBE0-D3(BJ)": -12.8, "r²SCAN-D4": -8.8, "LC-ωPBE-D3(BJ)": -9.7, "ωB97M-V in C-PCM": 1.5}, "energy_without_thermal_terms_by_ωB97M-V_kJ_per_mol": -103.6, "centre": "Si2", "centre's_charge": 1.9, "centre's_neighbours": [{"atoms": "Si2–N7", "group": "NH(Si), which leaves", "length_ang": 1.686, "bond_order": 0.83, "charge": -1.2, "hydrogen_bonds_accepted": 0}, {"atoms": "Si2–N1", "group": "NH₃", "length_ang": 1.824, "bond_order": 0.55, "charge": -0.8, "hydrogen_bonds_accepted": 0, "angle_from_the_leaving_atom": 109}, {"atoms": "Si2–O3", "group": "O(Si)", "length_ang": 1.599, "bond_order": 0.79, "charge": -1.0, "hydrogen_bonds_accepted": 0, "angle_from_the_leaving_atom": 113}, {"atoms": "Si2–O5", "group": "O(Si)", "length_ang": 1.602, "bond_order": 0.77, "charge": -1.0, "hydrogen_bonds_accepted": 0, "angle_from_the_leaving_atom": 110}]}, {"point": "saddle 1", "what": "Between the two ends of its descents, Si2–O9 forms.", "unstable_mode_per_cm": "67i", "that_mode_mostly_changes": ["Si2–O9"], "free_energy_at_25_C_kJ_per_mol": {"ωB97M-V": 3.4, "PBE0-D3(BJ)": 2.1, "r²SCAN-D4": 5.1, "LC-ωPBE-D3(BJ)": 2.0, "ωB97M-V in C-PCM": 10.4}, "energy_without_thermal_terms_by_ωB97M-V_kJ_per_mol": -97.0, "centre": "Si2", "centre's_charge": 1.83, "centre's_neighbours": [{"atoms": "Si2–N7", "group": "NH(Si), which leaves", "length_ang": 1.709, "bond_order": 0.81, "charge": -1.16, "hydrogen_bonds_accepted": 1}, {"atoms": "Si2–N1", "group": "NH₃", "length_ang": 1.828, "bond_order": 0.57, "charge": -0.79, "hydrogen_bonds_accepted": 0, "angle_from_the_leaving_atom": 115}, {"atoms": "Si2–O3", "group": "O(Si)", "length_ang": 1.624, "bond_order": 0.76, "charge": -0.99, "hydrogen_bonds_accepted": 0, "angle_from_the_leaving_atom": 125}, {"atoms": "Si2–O5", "group": "O(Si)", "length_ang": 1.662, "bond_order": 0.66, "charge": -1.02, "hydrogen_bonds_accepted": 0, "angle_from_the_leaving_atom": 99}, {"atoms": "Si2–O9", "group": "O(P)", "length_ang": 2.272, "bond_order": 0.21, "charge": -1.0, "hydrogen_bonds_accepted": 0, "angle_from_the_leaving_atom": 85}]}, {"point": "intermediate 1", "what": "an adduct", "molecules": "Si₄H₁₅PN₂O₆ + H₃O⁺ + 3 H₂O", "free_energy_at_25_C_kJ_per_mol": {"ωB97M-V": -10.1, "PBE0-D3(BJ)": -15.9, "r²SCAN-D4": -12.5, "LC-ωPBE-D3(BJ)": -18.3, "ωB97M-V in C-PCM": 7.6}, "energy_without_thermal_terms_by_ωB97M-V_kJ_per_mol": -119.1, "centre": "Si2", "centre's_charge": 1.81, "centre's_neighbours": [{"atoms": "Si2–N7", "group": "NH(Si), which leaves", "length_ang": 1.749, "bond_order": 0.73, "charge": -1.15, "hydrogen_bonds_accepted": 1}, {"atoms": "Si2–N1", "group": "NH₃", "length_ang": 1.971, "bond_order": 0.44, "charge": -0.76, "hydrogen_bonds_accepted": 0, "angle_from_the_leaving_atom": 90}, {"atoms": "Si2–O3", "group": "O(Si)", "length_ang": 1.641, "bond_order": 0.7, "charge": -1.01, "hydrogen_bonds_accepted": 0, "angle_from_the_leaving_atom": 119}, {"atoms": "Si2–O5", "group": "O(Si)", "length_ang": 1.649, "bond_order": 0.7, "charge": -1.01, "hydrogen_bonds_accepted": 0, "angle_from_the_leaving_atom": 122}, {"atoms": "Si2–O13", "group": "O(P)", "length_ang": 1.816, "bond_order": 0.47, "charge": -0.96, "hydrogen_bonds_accepted": 0, "angle_from_the_leaving_atom": 88}]}, {"point": "saddle 2", "what": "Between the two ends of its descents, H41 moves from O17 to N7.", "unstable_mode_per_cm": "966i", "that_mode_mostly_changes": ["N7–H41", "O17–H41"], "free_energy_at_25_C_kJ_per_mol": {"ωB97M-V": -5.9, "PBE0-D3(BJ)": -13.2, "r²SCAN-D4": -11.2, "LC-ωPBE-D3(BJ)": -15.3, "ωB97M-V in C-PCM": 3.6}, "energy_without_thermal_terms_by_ωB97M-V_kJ_per_mol": -100.7, "centre": "Si2", "centre's_charge": 1.83, "centre's_neighbours": [{"atoms": "Si2–N7", "group": "NH₂(Si), which leaves", "length_ang": 1.799, "bond_order": 0.63, "charge": -1.05, "hydrogen_bonds_accepted": 0}, {"atoms": "Si2–N1", "group": "NH₃", "length_ang": 1.962, "bond_order": 0.45, "charge": -0.77, "hydrogen_bonds_accepted": 0, "angle_from_the_leaving_atom": 89}, {"atoms": "Si2–O3", "group": "O(Si)", "length_ang": 1.63, "bond_order": 0.72, "charge": -1.01, "hydrogen_bonds_accepted": 0, "angle_from_the_leaving_atom": 118}, {"atoms": "Si2–O5", "group": "O(Si)", "length_ang": 1.64, "bond_order": 0.73, "charge": -1.01, "hydrogen_bonds_accepted": 0, "angle_from_the_leaving_atom": 120}, {"atoms": "Si2–O13", "group": "O(P)", "length_ang": 1.796, "bond_order": 0.48, "charge": -0.96, "hydrogen_bonds_accepted": 0, "angle_from_the_leaving_atom": 88}], "other_changing_bonds": [{"atoms": "N7–H41", "length_ang": 1.283, "bond_order": 0.43}, {"atoms": "O17–H41", "length_ang": 1.238, "bond_order": 0.4}]}, {"point": "intermediate 2", "what": "an adduct", "molecules": "Si₄H₁₆PN₂O₆⁺ + 4 H₂O", "free_energy_at_25_C_kJ_per_mol": {"ωB97M-V": -35.0, "PBE0-D3(BJ)": -38.1, "r²SCAN-D4": -35.3, "LC-ωPBE-D3(BJ)": -40.6, "ωB97M-V in C-PCM": -25.8}, "energy_without_thermal_terms_by_ωB97M-V_kJ_per_mol": -147.4, "centre": "Si2", "centre's_charge": 1.86, "centre's_neighbours": [{"atoms": "Si2–N7", "group": "NH₂(Si), which leaves", "length_ang": 1.981, "bond_order": 0.44, "charge": -0.92, "hydrogen_bonds_accepted": 0}, {"atoms": "Si2–N1", "group": "NH₃", "length_ang": 1.913, "bond_order": 0.49, "charge": -0.76, "hydrogen_bonds_accepted": 0, "angle_from_the_leaving_atom": 178}, {"atoms": "Si2–O3", "group": "O(Si)", "length_ang": 1.63, "bond_order": 0.72, "charge": -1.01, "hydrogen_bonds_accepted": 0, "angle_from_the_leaving_atom": 90}, {"atoms": "Si2–O5", "group": "O(Si)", "length_ang": 1.631, "bond_order": 0.72, "charge": -1.0, "hydrogen_bonds_accepted": 0, "angle_from_the_leaving_atom": 88}, {"atoms": "Si2–O13", "group": "O(P)", "length_ang": 1.667, "bond_order": 0.63, "charge": -0.98, "hydrogen_bonds_accepted": 0, "angle_from_the_leaving_atom": 90}]}, {"point": "saddle 3", "what": "Between the two ends of its descents, Si2–N7 breaks.", "unstable_mode_per_cm": "94i", "that_mode_mostly_changes": ["Si2–N7"], "free_energy_at_25_C_kJ_per_mol": {"ωB97M-V": -16.1, "PBE0-D3(BJ)": -16.1, "r²SCAN-D4": -13.9, "LC-ωPBE-D3(BJ)": -16.9, "ωB97M-V in C-PCM": -4.7}, "energy_without_thermal_terms_by_ωB97M-V_kJ_per_mol": -118.4, "centre": "Si2", "centre's_charge": 1.91, "centre's_neighbours": [{"atoms": "Si2–N7", "group": "NH₂(Si), which leaves", "length_ang": 2.66, "bond_order": 0.14, "charge": -0.98, "hydrogen_bonds_accepted": 0}, {"atoms": "Si2–N1", "group": "NH₃", "length_ang": 1.831, "bond_order": 0.55, "charge": -0.79, "hydrogen_bonds_accepted": 0, "angle_from_the_leaving_atom": 177}, {"atoms": "Si2–O3", "group": "O(Si)", "length_ang": 1.601, "bond_order": 0.78, "charge": -1.0, "hydrogen_bonds_accepted": 0, "angle_from_the_leaving_atom": 82}, {"atoms": "Si2–O5", "group": "O(Si)", "length_ang": 1.596, "bond_order": 0.79, "charge": -0.99, "hydrogen_bonds_accepted": 0, "angle_from_the_leaving_atom": 80}, {"atoms": "Si2–O13", "group": "O(P)", "length_ang": 1.636, "bond_order": 0.69, "charge": -0.97, "hydrogen_bonds_accepted": 0, "angle_from_the_leaving_atom": 79}]}, {"point": "the products' complex", "molecules": "Si₃H₁₀PNO₆ + SiH₆N⁺ + 4 H₂O", "free_energy_at_25_C_kJ_per_mol": {"ωB97M-V": -47.9, "PBE0-D3(BJ)": -55.9, "r²SCAN-D4": -51.3, "LC-ωPBE-D3(BJ)": -51.5, "ωB97M-V in C-PCM": -33.5}, "energy_without_thermal_terms_by_ωB97M-V_kJ_per_mol": -147.2, "centre": "Si2", "centre's_charge": 1.95, "centre's_neighbours": [{"atoms": "Si2–N7", "group": "NH₃(Si), which leaves", "length_ang": 4.794, "bond_order": 0, "charge": -0.79, "hydrogen_bonds_accepted": 0}, {"atoms": "Si2–N1", "group": "NH₃", "length_ang": 1.798, "bond_order": 0.59, "charge": -0.82, "hydrogen_bonds_accepted": 0}, {"atoms": "Si2–O3", "group": "O(Si)", "length_ang": 1.595, "bond_order": 0.8, "charge": -1.0, "hydrogen_bonds_accepted": 0}, {"atoms": "Si2–O5", "group": "O(Si)", "length_ang": 1.596, "bond_order": 0.79, "charge": -1.0, "hydrogen_bonds_accepted": 0}, {"atoms": "Si2–O9", "group": "O(P)", "length_ang": 1.617, "bond_order": 0.74, "charge": -0.98, "hydrogen_bonds_accepted": 0}], "imaginary_modes_counted_as_real_per_cm": ["14i"]}], "net_reaction": {"about": "That bond's reaction with the neutral reagent, between separate molecules in the continuum with no explicit water, each at 1 mol/L but for water, which is pure. The form of N[Si](O[SiH3])(O[SiH3])OP(=O)(O)O that is used has NH₃(Si) and O(P) in place of the named form's NH₂(Si) and OH(P), since none was found that is clearly lower by ωB97M-V. Against eight measured equilibria, ωB97M-V's net reactions are 28 kJ/mol (109%) too favourable for the four in which HF replaces a borate's OH, and 6 (47%) off on average for the rest.", "smiles": "N[Si](N[SiH3])(O[SiH3])O[SiH3] + O=P(O)(O)O >> N[SiH3] + N[Si](O[SiH3])(O[SiH3])OP(=O)(O)O", "free_energy_at_25_C_kJ_per_mol": {"ωB97M-V": -38.9, "PBE0-D3(BJ)": -40.6, "r²SCAN-D4": -45.0, "LC-ωPBE-D3(BJ)": -40.3, "CCSD(T)": -40.7, "ωB97M-V in C-PCM": -33.9}, "energy_without_thermal_terms_by_ωB97M-V_kJ_per_mol": -52.3}, "other_saddles_or_held_points": {"about": "These are the structures' own B3LYP-D4 energies, with no thermal terms, above the reactants' complex. None is on the paths above.", "list": [{"between": ["the reactants' complex", "intermediate 2"], "is_a_saddle": true, "energy_kJ_per_mol": 40.8, "changing_bonds_ang": ["Si–O 2.41"]}]}, "starts_in_the_search": 9935, "series": ["Si–NHSiH₃, with NH₂ or OSiH₃ on the centre, in which what changes is the number of OSiH₃ groups on the centre", "Si(OSiH₃)₂(NH₂)–NHSiH₃ with each etchant"], "structures_ang": {"the separate cluster": ["N -2.306 1.366 0.286", "Si -0.895 0.457 0.051", "N -1.250 -1.200 -0.150", "Si -0.404 -2.537 0.558", "O 0.185 0.458 1.293", "Si 1.678 0.960 1.764", "O -0.136 1.143 -1.232", "Si 0.898 0.785 -2.461", "H -2.970 1.105 1.011", "H -2.308 2.371 0.128", "H -2.029 -1.437 -0.765", "H -0.885 -3.776 -0.101", "H -0.645 -2.656 2.021", "H 1.062 -2.414 0.361", "H 2.256 -0.073 2.655", "H 2.553 1.147 0.580", "H 1.569 2.243 2.499", "H 1.756 1.967 -2.706", "H 1.743 -0.380 -2.103", "H 0.127 0.470 -3.688"], "the reactants' complex": ["N 1.669 1.814 0.920", "Si 0.763 0.717 2.062", "O 1.475 -0.700 1.855", "Si 1.676 -2.272 1.390", "O -0.758 0.844 1.571", "Si -2.214 0.289 1.022", "N 0.906 1.307 3.635", "Si -0.224 2.287 4.532", "O 1.172 1.145 -1.702", "P 0.674 -0.192 -2.138", "O 1.852 -1.099 -2.613", "O -0.057 -0.884 -0.931", "O -0.318 -0.150 -3.349", "O 1.267 -3.592 -2.831", "O -2.242 1.539 -3.129", "O -1.089 -3.257 -1.397", "O -0.735 3.144 -1.533", "H 1.362 2.792 0.999", "H 1.529 1.536 -0.088", "H 2.451 -2.319 0.133", "H 0.359 -2.922 1.224", "H 2.433 -2.949 2.468", "H -2.472 0.823 -0.329", "H -3.246 0.794 1.958", "H -2.228 -1.189 1.023", "H 1.745 1.026 4.147", "H -0.831 3.288 3.624", "H -1.316 1.481 5.133", "H 0.526 2.963 5.617", "H 2.682 1.813 1.095", "H -1.116 0.490 -3.259", "H -0.493 -1.772 -1.115", "H 1.098 -3.872 -3.744", "H 0.393 -3.627 -2.379", "H 1.639 -2.094 -2.744", "H -2.970 1.180 -2.597", "H -1.805 2.214 -2.546", "H -1.215 -3.771 -0.583", "H -1.944 -3.281 -1.857", "H 0.013 2.504 -1.585", "H -0.408 3.952 -1.957"], "saddle 1": ["N -1.715 -0.642 0.231", "Si -0.707 0.880 0.151", "O -0.264 1.280 -1.359", "Si 0.789 0.896 -2.575", "O -1.933 1.974 0.398", "Si -2.655 3.212 -0.410", "N 0.216 1.204 1.552", "Si -0.285 2.349 2.776", "O 0.810 -0.763 -0.249", "P 1.986 -1.480 0.331", "O 3.337 -0.706 0.192", "O 1.822 -1.700 1.882", "O 2.240 -2.864 -0.324", "O 0.839 -3.519 -2.322", "O -0.687 -2.204 2.480", "O -1.584 -2.235 -2.162", "O 3.015 1.824 0.690", "H -1.660 -1.214 -0.639", "H -2.705 -0.425 0.394", "H 2.196 0.991 -2.133", "H 0.552 1.914 -3.628", "H 0.503 -0.441 -3.137", "H -3.654 3.815 0.502", "H -1.658 4.239 -0.797", "H -3.337 2.712 -1.629", "H 0.826 0.468 1.906", "H 0.769 2.317 3.820", "H -1.584 2.007 3.406", "H -0.371 3.715 2.212", "H -1.403 -1.258 1.008", "H 3.266 0.294 0.383", "H 0.885 -1.950 2.162", "H -0.035 -3.055 -2.294", "H 1.254 -3.237 -3.152", "H 1.665 -3.105 -1.158", "H -0.925 -3.144 2.528", "H -0.956 -1.828 3.334", "H -1.686 -1.657 -2.937", "H -2.327 -2.857 -2.216", "H 2.057 1.846 0.904", "H 3.103 2.349 -0.122"], "intermediate 1": ["N 0.027 -1.653 -2.161", "Si 0.436 -0.423 -0.677", "O -0.808 0.532 -1.163", "Si -1.555 1.614 -2.131", "O 1.918 -0.192 -1.362", "Si 3.365 0.511 -1.013", "N 0.133 -1.711 0.467", "Si 0.722 -1.714 2.123", "O 1.214 2.328 2.525", "P 0.287 1.975 1.311", "O -1.139 2.000 1.720", "O 0.476 3.119 0.213", "O 0.837 0.660 0.725", "O -3.314 0.617 1.120", "O -2.980 -2.129 -2.018", "O 3.582 1.325 2.791", "O -2.622 -1.704 0.521", "H 0.614 -2.493 -2.166", "H -0.957 -1.960 -2.164", "H -2.489 0.894 -3.034", "H -2.326 2.572 -1.308", "H -0.558 2.346 -2.950", "H 3.997 -0.150 0.154", "H 4.229 0.343 -2.204", "H 3.204 1.958 -0.728", "H 0.134 -2.653 0.071", "H 2.160 -1.374 2.240", "H -0.073 -0.813 2.984", "H 0.537 -3.108 2.602", "H 2.145 1.924 2.559", "H -2.488 1.136 1.336", "H 1.380 3.216 -0.134", "H -3.858 0.639 1.922", "H -3.478 -2.927 -2.255", "H -2.939 -0.727 0.782", "H -3.413 -1.403 -2.497", "H 0.190 -1.193 -3.062", "H 4.255 1.786 2.265", "H 3.610 0.405 2.481", "H -2.847 -1.869 -0.455", "H -1.610 -1.705 0.570"], "saddle 2": ["N -0.029 -1.555 -2.271", "Si 0.407 -0.389 -0.756", "O -0.864 0.556 -1.140", "Si -1.924 1.493 -1.957", "O 1.893 -0.183 -1.420", "Si 3.346 0.524 -1.087", "N 0.112 -1.774 0.354", "Si 0.833 -1.805 1.997", "O 1.267 2.155 2.581", "P 0.328 1.896 1.354", "O -1.085 1.930 1.810", "O 0.647 3.001 0.250", "O 0.824 0.599 0.686", "O -3.242 0.453 1.209", "O -2.921 -2.320 -2.037", "O 3.851 2.103 2.285", "O -2.393 -1.937 0.573", "H 0.593 -2.366 -2.356", "H -0.999 -1.910 -2.250", "H -3.131 0.697 -2.290", "H -2.312 2.652 -1.124", "H -1.295 1.974 -3.211", "H 3.907 -0.013 0.175", "H 4.251 0.186 -2.210", "H 3.207 1.993 -0.990", "H 0.287 -2.678 -0.100", "H 2.261 -1.437 1.973", "H 0.048 -0.938 2.893", "H 0.695 -3.216 2.431", "H 2.269 2.118 2.431", "H -2.443 0.998 1.431", "H 0.278 3.881 0.440", "H -3.800 0.477 2.001", "H -3.311 -3.160 -2.326", "H -2.755 -1.031 0.837", "H -3.479 -1.630 -2.431", "H 0.071 -1.036 -3.149", "H 4.190 1.199 2.178", "H 4.282 2.439 3.087", "H -2.702 -2.107 -0.357", "H -1.161 -1.841 0.490"], "intermediate 2": ["N 1.169 1.312 0.583", "Si -0.441 0.416 1.097", "O 0.132 0.170 2.604", "Si 0.891 -0.726 3.753", "O -1.375 1.701 0.728", "Si -1.701 3.125 -0.032", "N -2.093 -0.566 1.575", "Si -3.488 -0.442 0.427", "O 0.480 -2.239 -1.924", "P 0.050 -2.220 -0.411", "O -1.147 -3.046 -0.163", "O 1.264 -2.668 0.477", "O -0.148 -0.692 -0.113", "O 3.174 -0.931 0.287", "O 0.945 1.599 -2.300", "O 2.484 -0.619 -2.337", "O -1.080 0.038 -3.246", "H 1.983 0.690 0.691", "H 1.151 1.584 -0.416", "H 0.777 -0.005 5.040", "H 0.243 -2.056 3.858", "H 2.319 -0.897 3.395", "H -2.664 3.876 0.804", "H -2.296 2.835 -1.357", "H -0.455 3.910 -0.198", "H -2.387 -0.214 2.495", "H -4.234 0.776 0.794", "H -2.956 -0.362 -0.943", "H -4.320 -1.650 0.604", "H 1.285 -1.658 -2.145", "H 4.082 -1.184 0.513", "H 2.070 -2.045 0.452", "H 3.154 -0.793 -0.690", "H 1.093 2.371 -2.865", "H -1.868 -1.556 1.738", "H 0.140 1.145 -2.659", "H 1.356 2.153 1.138", "H 2.038 0.267 -2.412", "H 3.031 -0.725 -3.131", "H -1.919 0.149 -2.772", "H -0.740 -0.821 -2.940"], "saddle 3": ["N -1.266 -1.873 -0.301", "Si -0.901 -0.084 -0.446", "O -2.004 0.526 0.541", "Si -2.300 1.193 2.028", "O -1.085 0.096 -2.021", "Si -0.556 0.300 -3.574", "N -0.253 2.486 -0.675", "Si -1.566 3.485 -1.247", "O 2.827 -1.009 0.814", "P 2.120 -0.150 -0.283", "O 2.688 1.289 -0.112", "O 2.236 -0.643 -1.674", "O 0.606 -0.098 0.191", "O 0.940 -3.203 -1.575", "O -0.587 -2.646 2.388", "O 2.023 2.518 2.056", "O 1.752 -3.330 1.147", "H -2.209 -2.113 -0.625", "H -0.585 -2.436 -0.861", "H -3.663 1.762 1.999", "H -2.199 0.131 3.055", "H -1.295 2.248 2.296", "H 0.423 1.408 -3.621", "H -1.741 0.628 -4.397", "H 0.060 -0.959 -4.047", "H 0.564 2.469 -1.289", "H -1.196 4.912 -1.447", "H -2.654 3.419 -0.244", "H -2.031 2.939 -2.543", "H -1.175 -2.205 0.680", "H 2.448 1.764 0.760", "H 0.090 2.734 0.255", "H 1.437 -2.393 -1.811", "H -0.529 -1.873 2.973", "H 1.290 -3.431 -0.689", "H -1.093 -3.306 2.889", "H 0.932 -3.172 1.679", "H 1.132 2.251 2.340", "H 2.601 2.304 2.806", "H 2.272 -3.992 1.628", "H 2.447 -1.947 0.960"], "the products' complex": ["N -0.223 2.399 0.947", "Si -1.155 0.885 0.675", "O -1.409 0.224 2.103", "Si -1.573 -1.102 3.086", "O -2.503 1.315 -0.063", "Si -3.479 1.488 -1.390", "N 2.772 -1.865 0.731", "Si 2.742 -1.309 2.467", "O -0.208 -0.071 -0.222", "P 0.662 -0.030 -1.590", "O 0.092 1.020 -2.487", "O 2.102 0.071 -1.170", "O 0.435 -1.490 -2.167", "O -0.152 3.583 -1.588", "O 2.506 1.799 0.920", "O -1.733 -1.941 -3.543", "O 0.581 -3.426 -0.080", "H -0.258 3.001 0.081", "H -0.568 2.962 1.734", "H -3.015 -1.358 3.288", "H -0.912 -0.793 4.372", "H -0.927 -2.266 2.436", "H -3.336 0.298 -2.258", "H -4.870 1.601 -0.901", "H -3.085 2.710 -2.123", "H 3.649 -2.340 0.480", "H 2.730 -2.542 3.277", "H 3.959 -0.508 2.679", "H 1.503 -0.530 2.619", "H 2.634 -1.084 0.036", "H -0.415 -1.626 -2.702", "H 0.804 2.213 1.100", "H -0.059 2.703 -2.032", "H -0.995 3.940 -1.908", "H 0.416 -2.834 -0.843", "H 2.453 1.235 0.110", "H 3.033 2.569 0.663", "H -2.439 -1.324 -3.290", "H -1.594 -1.782 -4.491", "H -0.155 -3.256 0.529", "H 1.989 -2.538 0.517"]}, "run_times": ["search by a learned potential (OrbMol-v2) plus a model of solvation (41 atoms): 1,400 s on 32 vCPUs (Intel Xeon).", "convergence of saddles, with the descents to their ends, by B3LYP-D4 in C-PCM water, in PySCF, 4 runs (41 atoms): 1,753 to 2,380 s each on 16 vCPUs (AMD EPYC, Intel Xeon).", "relaxation of the lowest candidates by B3LYP-D4 in C-PCM water, in PySCF, 5 runs (41 atoms): 275 to 2,722 s each on 16 vCPUs (AMD EPYC, Intel Xeon).", "vibrations by B3LYP-D4 in C-PCM water, in PySCF, 14 runs (41 atoms): 1,401 to 2,894 s each on 32 vCPUs (AMD EPYC, Intel Xeon).", "def2-TZVPD single points in PySCF, in four functionals in SMD water, and in ωB97M-V also in C-PCM and a vacuum, 9 runs (41 atoms): 963 to 2,011 s each on 16 vCPUs (AMD EPYC, Intel Xeon).", "search by a learned potential (OrbMol-v2) plus a model of solvation, 6 runs (20 to 21 atoms): 119 to 1,065 s each on 16 vCPUs (AMD EPYC, Intel Xeon).", "relaxation of the lowest candidates by B3LYP-D4 in C-PCM water, in PySCF, 5 runs (20 to 21 atoms): 169 to 488 s each on 8 vCPUs (AMD EPYC, Intel Xeon).", "vibrations by B3LYP-D4 in C-PCM water, in PySCF, 5 runs (20 to 21 atoms): 319 to 763 s each on 16 vCPUs (AMD EPYC, Intel Xeon).", "def2-TZVPD single points in PySCF, in four functionals in SMD water, and in ωB97M-V also in C-PCM and a vacuum, 7 runs (7 to 21 atoms): 45 to 679 s each on 4 vCPUs (AMD EPYC, Intel Xeon).", "search by a learned potential (OrbMol-v2) plus a model of solvation, 2 runs (7 to 8 atoms): 22 to 161 s each on 4 vCPUs (AMD EPYC).", "relaxation of the lowest candidates by B3LYP-D4 in C-PCM water, in PySCF, 2 runs (7 to 8 atoms): 19 to 66 s each on 4 vCPUs (AMD EPYC).", "vibrations by B3LYP-D4 in C-PCM water, in PySCF, 2 runs (7 to 8 atoms): 32 to 79 s each on 4 vCPUs (AMD EPYC)."]}